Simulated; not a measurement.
{"formula": "Bi2TeO6", "space_group": "P2_1/c", "property": "point defect", "of": {"defect": "Sb on Te's site"}, "method": {"name": "HSE06 supercell at one k-point, with the atoms held where r²SCAN left them after a search in PBEsol, and corrected for its size", "program": "VASP 6.6.1, with our DFT code for the band gap and the permittivities, and pydefect 0.10.1 for the correction", "known_error": "Only two deep acceptors' levels were checked, which were 0.06 and 0.13 eV deeper than measured; it binds localised holes less deeply than our study in r²SCAN, by up to 2 eV in the widest gaps."}, "notes": ["Charges from +1 to −1 were calculated, in a supercell of 72 atoms whose images lie 10.9 Å apart. There, at one mean-value k-point, away from Γ, VASP relaxed nine defect structures with PBEsol, and then, with r²SCAN, the best at each charge that the defect held. A relaxation stops, often at its first step in the second functional, once it is predicted to gain under 4 meV more in the first or 8 meV in the second, and that gain is counted. One that runs out of steps may have up to 50 meV left. The size correction (after Kumagai and Oba) uses a static permittivity of 11.3 to 17.4 by axis.", "This Sb has no valence electron left to give once the defect's charge is −1, so at +1 the further holes are on the host's atoms. Only the nearest neighbours are listed, so longer bonds may be left out.", "In such a compound of Bi, HSE06's gap may be too wide as well as too narrow, and the levels' depths err with it.", "The remaining notes are on the crystal's structure and ground state.", "With spin–orbit coupling a gap in r²SCAN is usually too narrow, so it needn't be nearer the real one than the gap without."], "caution": "Some of these results are doubtful; see the notes after them.", "structure": {"cell": {"a": 5.453, "b": 6.813, "c": 9.426, "beta": 123.48}, "sites": [["Bi", "4e", 0.2901, 0.1055, 0.7693], ["Te", "2a", 0, 0, 0], ["O", "4e", 0.1354, 0.0913, 0.2248], ["O", "4e", 0.2648, 0.7799, 0.0977], ["O", "4e", 0.3117, 0.1455, 0.0067]], "relaxed_in": "r²SCAN", "starting_structure": "a calculated one from the Open Quantum Materials Database"}, "values": {"host_band_gap_eV": 4.92, "stable_charges": [1, -1], "transition_levels": [{"charges": "+1/-1", "above_valence_band_eV": 0.94, "below_conduction_band_eV": 3.98}]}, "ground_state": {"method": "r²SCAN", "program": "our DFT code", "energy_above_hull_meV_per_atom": 27, "magnetic_order": "none"}, "notes_on_the_results": {"notes": ["VASP then ran HSE06 on four of the defect's structures and on the perfect cell, with the atoms held. Those are the states that were stable in r²SCAN or might become so, and the hybrid hasn't tested any other charge. The valence-band top is the perfect cell's highest level, moved by r²SCAN's step from its k-point to the true top, and the gap of 4.9 eV is HSE06's by our DFT code. These values leave out spin–orbit coupling, which narrows the ground state's gap by 0.40 eV.", "As the Fermi level rises through the gap, the defect's charge goes from +1 to −1. (+1/−1) lies 0.94 eV above the valence-band top and 3.98 eV below the conduction-band bottom. It takes more than one electron at once (negative U), and there the charge 0 lies 0.11 eV higher.", "Counting from the valence-band top, the study from r²SCAN's energies, in the same gap, has (+1/0) unsettled at 0.60 eV; (0/−1) at 1.20 eV. That study's energy at a charge of 0 isn't plain r²SCAN's, whose self-interaction tends to spread a carrier. The trapped hole's energy is taken from its orbital, as calculated in the same structure without that carrier.", "At a charge of −1, it has 6 O at 1.99 Å, where Te had 6 O at 1.93 Å. At a charge of +1, it has 6 O at 1.93 to 2.07 Å, where Te had 6 O at 1.93 Å, and 2 O atoms have moved 0.6 to 0.8 Å off their sites, and two O have formed a bond of 1.55 Å.", "With self-interaction taken out, the study in r²SCAN traps a hole 1.20 eV from the valence-band top, at a charge of 0. Methods can differ by half an eV or more on such a carrier, even on one structure.", "At a charge of +1 at least one starting structure didn't settle, or rearranged the whole cell, and is left out.", "The remaining notes are on the crystal's structure and ground state.", "The crystal's relaxation moved far from the starting structure.", "The crystal lies 27 meV per atom above another structure of this formula, one from our own calculations in space group P2_1/c too but with its atoms arranged differently.", "Another structure of this formula, one from the Materials Project in space group Cmce, lies 19 meV per atom below the crystal.", "Without spin–orbit coupling, a wide gap in r²SCAN of an oxide of Bi is typically within about 10% of the measured edge of absorption."]}, "run_times": {"this_property": ["Our DFT code, r²SCAN single point (18 atoms, 36 k-points): 10 s on 4 vCPUs (AMD EPYC).", "Our DFT code, HSE06 single point with band energies (18 atoms, 24 k-points, bands at 3 k-points): 87 s on 16 vCPUs (AMD EPYC).", "Our DFT code, r²SCAN single point with band energies (18 atoms, 72 k-points, bands at 4 k-points): 21 s on 4 vCPUs (AMD EPYC).", "Our DFT code, r²SCAN DFPT Γ-point phonons, permittivity and Born charges with their ground state (18 atoms, 36 k-points, further k-points of its own for the field's response): 46 s on 16 vCPUs (AMD EPYC).", "pydefect, finite-size charge corrections, 14 runs: 2 to 3 s each on 4 vCPUs (AMD EPYC), summing to 32 s.", "Its runs, timed or not, include those on the perfect crystal, and the semilocal search for the defect's structures."]}}